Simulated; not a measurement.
{"series": "The residual resistivity of Cu (fcc) with Mo on sites of Cu", "what_changes": "their number", "about": "These values are gathered from the members' own records, and the series may have further members that aren't given here. A pair of members is compared in the methods that have both. The methods disagree on it if two put it in opposite orders, each by more than any stated margin, and it's otherwise too close to tell if one is within that margin. Signs are counted likewise. A percentage is null where the mean size is within the margin. Agreement between methods doesn't show that they're right.", "quantities": [{"quantity": "the residual resistivity, in µΩ·cm", "methods_and_checks": ["The Kubo–Greenwood formula on plane-wave DFT in VASP, with our own extrapolation from an added scattering rate η to none, in three random supercells of about 200 sites, with their atoms at rest after relaxations by a learned potential and then PBEsol. The cells' scatter leaves a value unsure by several per cent or more, in all the methods alike, so close members' order is unsure. We didn't calculate whether a crystal would hold so much disorder. We compared about 680 of our results with about 3 defects for each 100 sites, in PBEsol, with the dilute limit by another method and program, which they needn't match exactly. In hosts with ample carriers, about 530 defects with no spin gave a median of 0.99 times that limit, with four fifths between 0.78 and 1.22 times, and all between 0.3 and 2.5. Another 70 weak scatterers, whose limit is under 5 µΩ·cm, gave 0.8 to 2.3 times, and 34 that were run with spin 0.2 to 1.9. In semimetals and other hosts with few carriers, 46 gave 0.1 to 3.3 times. That leaves out the cases that we call unresolved and ten whose guests lay in another place, and no larger amount was compared. The functionals share these errors, so their spread is no bound on them. This method narrowly passed its lab check on crystals. r²SCAN (or PBEsol, for three with moments) was off by a factor of 1.32 on average, where our limit for passing is 1.35, against the measured residual resistivities of 21 crystals with 2 to 26% of vacancies or solutes. It gave 0.6 to 1.3 times the measured value, but 3.5 times for one nitride whose perfect crystal is unstable. It put in the right order all ten pairs that differ only in amount, and whose measured values differ by over 20%. None had interstitials or exchanged atoms, and none was of NiAl, TiN, Ru, Mo, Rh or Ir."], "members": [{"member": "2.9 for each 100 of all its sites", "note": "In PBEsol, r²SCAN and LDA the cells differ so much that the value is over 15% unsure. Its moments began parallel, and its electrons' spins never flip. Unaligned moments or spin–orbit coupling could raise the value. r²SCAN tends to overestimate metals' moments.", "PBEsol": 40.9, "r²SCAN": 40.4, "LDA": 41.1}, {"member": "5.8 for each 100 of all its sites", "note": "Its moments began parallel, and its electrons' spins never flip. Unaligned moments or spin–orbit coupling could raise the value. r²SCAN tends to overestimate metals' moments.", "PBEsol": 89.6, "r²SCAN": 88.8, "LDA": 89.5}, {"member": "12.0 for each 100 of all its sites", "note": "Its moments began parallel, and its electrons' spins never flip. Unaligned moments or spin–orbit coupling could raise the value. r²SCAN tends to overestimate metals' moments.", "PBEsol": 135.0, "r²SCAN": 137.0, "LDA": 134.0}], "agreement": {"margin": 2.0, "all methods": {"on_each_member's_sign": {"agree": 3, "disagree": 0}, "on_each_pair's_order": {"agree": 3, "disagree": 0}}, "r²SCAN against PBEsol": {"on_each_member's_sign": {"agree": 3, "disagree": 0}, "on_each_pair's_order": {"agree": 3, "disagree": 0}, "mean_difference": 0.233, "mean_absolute_difference_as_percent_of_the_mean_size": 1.2, "mean_absolute_difference_in_changes_between_members_as_percent_of_their_mean_size": 3.0}, "LDA against PBEsol": {"on_each_member's_sign": {"agree": 3, "disagree": 0}, "on_each_pair's_order": {"agree": 3, "disagree": 0}, "mean_difference": -0.3, "mean_absolute_difference_as_percent_of_the_mean_size": 0.5, "mean_absolute_difference_in_changes_between_members_as_percent_of_their_mean_size": 1.3}}}]}